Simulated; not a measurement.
{"formula": "YTaO4", "space_group": "P2_1/c", "property": "orbital make-up of the electronic states", "method": {"name": "r²SCAN, with Löwdin's projections of the states", "program": "our DFT code", "known_error": "In our tests on 61 crystals, our DFT code and VASP agreed within 0.05 eV on a centre and 1 point on a share nine times in ten, but another choice of orbitals often changes a share by 10 to 60% of itself, and typically moves a centre by 0.1 eV, or by 0.3 for an early metal's d and 0.7 for a metal's p."}, "notes": ["Our DFT code projects the states on free atoms' orbitals, made orthogonal by Löwdin's method, and our own script averages over energy, so counts and shares are approximate.", "A shell's centre is the mean energy of the middle 80% of its filled states, over all its element's atoms, and its marks are the means around their 10% and 90% points. Its count includes its share of the bonds, so a formally empty shell has one too.", "What a shell has below the lowest energy that is counted, as in the 2s bands of N, O and F, is left out, so its count can be short.", "Energies are from the valence-band top, and states are counted down to −12 eV. A shell may have gaps between its marks, so its centre is a mean and needn't be a level. Weight in a distant band can pull a mark far out, and the centre too.", "The shares of the highest filled and the lowest empty state are means over any states that are degenerate with them. Those within 0.3 eV can differ, since a flatter band nearby can outweigh that state.", "The rest of the states lies in shells that aren't named, such as most elements' outer s, or in no orbital, as between the atoms. Most metals' empty p shells aren't projected on, so their neighbours' counts and shares take in part of that weight.", "The d shell of Y is wide enough to take in part of the neighbours' states, so its weight in the filled states can be too high.", "These states are calculated without spin–orbit coupling, which would split Ta 5d.", "The remaining notes are on the crystal's structure and ground state.", "In a wide-gap oxide of Ti, V, Nb, Ta, Mo or W, the gap in r²SCAN is typically 0 to 15% below the measured edge of absorption, by our tests."], "caution": "The crystal's structure or ground state is in some doubt; see the notes after the results.", "values": {"filled_shells": {"Y 4d": {"electrons_per_atom": 1.1, "centre_eV": -2.7, "lower_mark_eV": -4.3, "upper_mark_eV": -1.1}, "Ta 5d": {"electrons_per_atom": 2.3, "centre_eV": -3.61, "lower_mark_eV": -4.9, "upper_mark_eV": -1.7}, "O 2p": {"electrons_per_atom": 4.9, "centre_eV": -2.15, "lower_mark_eV": -4.3, "upper_mark_eV": -0.7}}, "shares_within_0.3_eV_of_the_valence_band_top_percent": {"O 2p": 98, "Ta 5d": 1, "the rest": 1}, "shares_within_0.3_eV_of_the_conduction_band_bottom_percent": {"Ta 5d": 90, "O 2p": 6, "Y 4d": 2, "the rest": 2}, "shares_of_the_highest_filled_state_percent": {"O 2p": 98, "Ta 5d": 1, "the rest": 1}, "shares_of_the_lowest_empty_state_percent": {"Ta 5d": 91, "Y 4d": 4, "O 2p": 3, "the rest": 2}}, "structure": {"cell": {"a": 5.847, "b": 4.958, "c": 5.769, "beta": 110.11}, "sites": [["Y", "2a", 0, 0, 0], ["Ta", "2d", 0.5, 0, 0.5], ["O", "4e", 0.1766, 0.1584, 0.3821], ["O", "4e", 0.3793, 0.715, 0.6844]], "relaxed_in": "r²SCAN", "starting_structure": "a calculated one from the Alexandria database"}, "ground_state": {"method": "r²SCAN", "program": "our DFT code", "energy_above_hull_meV_per_atom": 83, "magnetic_order": "none"}, "notes_on_the_results": {"notes": ["The remaining notes are on the crystal's structure and ground state.", "The crystal lies 83 meV per atom above another structure of this formula, a measured one (COD 1535553) in space group P2/c."]}, "run_times": {"this_property": ["Our DFT code, r²SCAN single point with density of states (12 atoms, 5×5×5 k-mesh, 1,100-point k-mesh for the density of states): 21 s on 16 vCPUs (AMD EPYC)."]}}